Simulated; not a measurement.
{"formula": "KLuW2O8", "space_group": "C2/c", "property": "elastic stiffness", "method": {"name": "r²SCAN, from the stresses under strains of about 1% with the atoms relaxed, at 0 K", "program": "dft", "known_error": "In our tests of r²SCAN on semiconductors and insulators without moments, the bulk modulus was typically 6% from the measured one (167 crystals), and the shear modulus 4%, mostly too high (57)."}, "notes": ["The constants are the independent ones, in Voigt's notation, with x along a and y in the plane of a and b.", "The first three moduli are a polycrystal's, as Hill's means of Reuss's and Voigt's bounds, and they give the sound speeds and the Debye temperature. The hydrostatic bulk modulus is a single crystal's, in the limit of zero pressure. The minimum conductivity is Cahill's estimate of what vibrations alone would carry in the same solid fully disordered, at high temperature, and isn't the crystal's.", "An elastically stable crystal can still have unstable vibrations.", "The values leave out spin–orbit coupling.", "The remaining notes are on the crystal's structure and ground state.", "In a wide-gap oxide of Ti, V, Nb, Ta, Mo or W, the gap in r²SCAN is typically 0 to 15% below the measured edge of absorption, by our tests."], "caution": "Some of these results are doubtful; see the notes after them.", "structure": {"cell": {"a": 10.631, "b": 10.242, "c": 7.49, "beta": 130.85}, "sites": [["K", "4e", 0, 0.201, 0.25], ["Lu", "4e", 0, 0.773, 0.25], ["W", "8f", 0.1978, 0.4994, 0.2353], ["O", "8f", 0.0219, 0.3903, 0.967], ["O", "8f", 0.1258, 0.0849, 0.6893], ["O", "8f", 0.1919, 0.4238, 0.4447], ["O", "8f", 0.2202, 0.1573, 0.1209]], "relaxed_in": "r²SCAN", "starting_structure": "a measured one from the Crystallography Open Database"}, "values": {"bulk_modulus_GPa": 105, "shear_modulus_GPa": 36.8, "young_modulus_GPa": 98.9, "poisson_ratio": 0.34, "elastically_stable": true, "elastic_constants_GPa": {"C11": 136, "C12": 59.5, "C13": 79.6, "C22": 185, "C23": 92.3, "C33": 188, "C44": 63.3, "C55": 64.8, "C66": 16.2, "C15": -7.5, "C25": 11.0, "C35": 18.3, "C46": -20.0}, "density_g_per_cm3": 7.64, "hydrostatic_bulk_modulus_GPa": 103, "bulk_modulus_bounds_GPa": [103, 108], "shear_modulus_bounds_GPa": [26.3, 47.3], "universal_anisotropy_index": 4.0, "bulk_over_shear_modulus": 2.86, "young_moduli_along_x_y_z_GPa": [95.3, 135, 116], "linear_compressibilities_along_x_y_z_per_TPa": [5.0, 2.93, 1.81], "longitudinal_sound_speed_km_per_s": 4.49, "transverse_sound_speed_km_per_s": 2.19, "mean_sound_speed_km_per_s": 2.47, "debye_temperature_K": 313, "minimum_lattice_thermal_conductivity_W_per_m_K": 0.9}, "measured": ["Measured: Debye temperature 303 K (calorimetric, T^3 term of the low-temperature heat capacity)."], "ground_state": {"method": "r²SCAN", "program": "dft", "energy_above_hull_meV_per_atom": 0, "magnetic_order": "none"}, "notes_on_the_results": {"notes": ["The crystal is so anisotropic that its polycrystal's shear modulus, and what follows from that, is only a rough guide.", "The remaining notes are on the crystal's structure and ground state.", "Learned potentials relaxed some other structures of this formula and put them higher, and DFT didn't calculate them, so one may still be lower."]}, "run_times": {"this_property": ["r²SCAN relaxation in a fixed cell for the elastic constants, 9 runs (24 atoms, 60 k-points): from 11 s (3 steps) to 73 s (6 steps) on 16 vCPUs, summing to 4.6 min."]}}